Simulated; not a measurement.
{"material": "amorphous SiO₂/largely crystalline HfO₂ with an oxide layer of 75% Dy and 25% Ca", "family": "dipole layers between amorphous silica and largely crystalline hafnia", "design": {"dopant": "Ca", "codopant": "Dy", "share": 75}, "added_cations_1e14_per_cm2": {"Ca": 1.81, "Dy": 5.44}, "method": "Learned potentials made this structure. NEP89 quenched the two films, and PET-MAD relaxed them, and then, with every mass set to 25 u, melted the middle of the stack at 5000 K, held it at 3200 K for 4.5 ps, cooled it to 1400 K in 9 ps and then to 100 K, and relaxed it. r²SCAN in our DFT code at 500 eV (PAW, Γ point, dipole correction) then relaxed it for up to 12 steps, towards 0.12 eV/Å. Atoms tagged 0 stayed where the potentials put them, and those tagged 2 moved as one body. The undoped stacks' and crystalline oxides' values were calculated beforehand in our DFT code, with the same PAW files. A threshold shift is the vacuum step of a blank, which is the same stack with a layer of HfO₂, less this stack's. The learned potential is poor for open 4f shells, so it melted Y in place of Dy, and only the DFT relaxation tells the two apart. There Dy is trivalent, with its 4f electrons held in the core, so their levels are left out of the gap.", "check_against_measurements": "This method missed its check: for six elements, differences between mean shifts were 0.32 V off, where 0.25 was allowed and predicting no change gives 0.44. That supports a large change's direction, and not its size. The other quantities are unchecked. No measured shift was compared for Ca. Measured with Dy alone, in other stacks: about −0.25 V from a 1 nm cap, of which an unknown share reached the interface (Van Elshocht et al., Journal of Vacuum Science and Technology B 27, 209, 2009).", "limits": "There is no silicon channel, gate metal or fixed charge, and the layer was put at the interface by hand. The potentials have no explicit long-range electrostatics. PET-MAD's energies favour large dipoles more than r²SCAN's do, so it probably exaggerates differences between layers. The slab's free faces can set its gap. The melt's height is fixed by an assumed volume for each oxide, which the added thickness mostly repeats.", "note": "This is one small glass. Its step scatters from glass to glass by 0.6 to 1.2 V, depending on the layer, so only the mean of many is a prediction. A state's shares are as our DFT code divides it among the atoms, and another division would give other shares.", "caution": "Some of these results are doubtful; see the notes after them.", "zero_of_the_shifts": "The blank only adds HfO₂ to HfO₂, which should shift nothing, yet its vacuum step lies 0.26 ± 0.05 V from that of the stack with no layer, for an unknown cause. So the zero of these shifts is unsure by about that much, and those from the blank were mostly more negative than the measured ones.", "threshold_shift_of_all_cells_V": {"mean": -0.595, "standard_error": 0.078, "cells": 128, "mean_from_the_stack_with_no_layer": -0.33}, "r2SCAN": {"vacuum_step_hafnia_less_silica_eV": -1.077, "slab_gap_eV": 4.583, "highest_filled_state_shares": {"Si": 0.0, "O": 0.95, "Hf": 0.05, "Ca": 0.0, "Dy": 0.0}, "lowest_empty_state_shares": {"Si": 0.0, "O": 0.42, "Hf": 0.57, "Ca": 0.0, "Dy": 0.01}, "threshold_shift_V": -0.755, "largest_force_left_eV_per_angstrom": 0.117, "dopants": {"Ca": {"effective_coordination_number": 5.21, "oxygen_bond_angstrom": 2.408, "share_of_its_oxygens_on_Si": 0.45, "share_of_its_oxygens_on_Hf": 0.55}, "Dy": {"effective_coordination_number": 4.82, "oxygen_bond_angstrom": 2.221, "share_of_its_oxygens_on_Si": 0.5, "share_of_its_oxygens_on_Hf": 0.46}}, "Si_O_Si_bridges": 42, "oxygens_on_one_Si": 13, "O_O_bonds": 0}, "structure_from_the_learned_potentials": {"cell_angstrom": [10.5, 10.5, 29.0], "elements": "Si O O O O Si O Si O O O O O O O O Si O O O O Si Si O Si Si Si Si O O O O O O O O O Si O O O Si Si O O O Si O Si Si Si Si O O Si O O O O O O O Si Si O O Si Si O Si O O Hf O O O Hf O O Hf O Hf Hf Hf O O O Hf Hf Hf O O O O O O O O O O O Hf O Hf Hf O O O Hf Hf O Hf O Hf O O O O O Hf Hf O O O O O Hf O O O O Hf Hf O Hf O O O O O O O Hf Hf O Ca Dy O Dy O O O O Dy Dy O O Dy Ca O O O Dy", "tags": "1111100110011010000000000111011101111111110010011001101101101011000000012121111111212112121212121221222211211111112122222122211122122111222212221111111111111111111", "positions_angstrom": [[2.583, 9.799, 10.898], [8.288, 3.319, 9.918], [1.464, 10.469, 9.976], [8.584, 8.789, 10.453], [2.713, 10.457, 12.374], [8.188, 0.898, 6.731], [1.486, 5.811, 5.082], [4.126, 0.575, 12.984], [10.343, 7.215, 10.691], [5.612, 6.841, 7.078], [10.018, 4.666, 8.341], [9.801, 2.185, 11.844], [9.451, 7.379, 12.954], [2.063, 1.444, 7.702], [7.951, 0.87, 10.724], [3.98, 1.221, 5.753], [5.26, 0.381, 6.324], [0.76, 6.857, 7.397], [5.217, 0.581, 7.924], [10.128, 4.132, 5.835], [8.543, 2.496, 7.057], [6.962, 6.324, 7.877], [1.515, 7.2, 5.991], [6.756, 0.891, 5.919], [4.861, 9.972, 9.032], [1.378, 6.869, 10.828], [9.082, 1.936, 10.385], [8.184, 9.683, 15.23], [9.312, 0.175, 5.756], [2.401, 4.671, 14.318], [3.912, 4.563, 12.14], [1.792, 6.088, 12.19], [3.102, 7.544, 6.205], [5.621, 3.771, 13.913], [5.23, 9.93, 12.992], [3.767, 1.132, 14.464], [6.262, 9.446, 9.688], [0.292, 2.629, 13.041], [3.973, 10.373, 10.271], [10.22, 1.581, 9.222], [6.596, 5.404, 9.193], [5.092, 3.455, 12.407], [1.259, 4.335, 5.795], [4.125, 8.691, 8.339], [1.706, 5.834, 9.598], [7.865, 5.227, 7.011], [2.407, 1.551, 6.071], [9.883, 6.506, 15.395], [8.799, 7.29, 11.398], [0.943, 5.465, 8.218], [9.067, 4.085, 7.09], [7.767, 9.153, 9.08], [6.327, 4.106, 11.503], [0.387, 9.993, 7.621], [8.735, 6.842, 14.319], [7.716, 8.098, 14.774], [1.448, 0.438, 5.376], [4.701, 1.92, 12.149], [3.646, 1.141, 18.226], [7.754, 7.709, 8.31], [9.689, 9.538, 15.774], [8.077, 10.421, 8.076], [7.44, 4.619, 10.36], [2.362, 4.686, 12.73], [0.643, 8.482, 5.438], [5.111, 9.277, 5.999], [0.287, 9.986, 5.998], [4.492, 8.036, 6.883], [2.027, 2.975, 5.338], [0.948, 0.635, 8.622], [1.867, 4.512, 7.298], [9.936, 3.546, 14.077], [8.516, 9.768, 22.38], [8.926, 4.661, 18.226], [4.635, 9.761, 23.866], [6.05, 2.597, 19.504], [10.116, 1.053, 19.724], [6.028, 9.95, 19.466], [8.537, 1.016, 18.369], [2.274, 6.282, 18.516], [8.856, 7.932, 18.272], [4.938, 8.004, 19.745], [0.681, 1.007, 23.477], [2.104, 1.139, 15.473], [7.401, 1.019, 22.097], [8.798, 6.26, 20.285], [7.788, 5.52, 14.125], [5.932, 1.014, 23.49], [7.559, 6.271, 18.688], [3.273, 6.252, 22.386], [0.717, 9.822, 19.965], [1.826, 9.754, 23.904], [6.1, 6.269, 20.108], [4.635, 6.256, 23.868], [3.589, 6.255, 20.19], [1.827, 6.252, 23.904], [0.97, 1.178, 18.06], [7.08, 6.268, 23.918], [1.83, 2.753, 23.904], [0.83, 6.294, 20.023], [4.685, 4.512, 21.902], [0.683, 8.005, 23.481], [4.681, 1.009, 21.905], [0.682, 4.505, 23.48], [2.243, 2.768, 18.508], [7.673, 2.825, 16.349], [4.638, 2.764, 23.859], [0.869, 1.443, 13.996], [7.689, 2.991, 18.289], [10.211, 8.046, 19.81], [0.82, 2.745, 20.03], [4.803, 1.039, 19.828], [2.336, 2.898, 16.4], [10.236, 4.519, 19.813], [9.928, 1.019, 21.893], [3.563, 2.833, 20.226], [9.932, 8.013, 21.897], [4.685, 8.004, 21.908], [9.885, 9.768, 23.851], [5.932, 4.514, 23.492], [8.518, 6.268, 22.386], [3.67, 4.571, 18.171], [7.403, 8.016, 22.1], [7.081, 2.766, 23.912], [7.078, 9.766, 23.909], [8.733, 9.688, 20.228], [4.973, 4.519, 19.724], [3.63, 9.73, 20.27], [2.154, 1.004, 22.089], [9.886, 6.262, 23.859], [8.797, 2.863, 20.176], [8.516, 2.769, 22.381], [3.271, 9.755, 22.387], [2.208, 6.238, 16.46], [7.686, 9.624, 18.377], [2.26, 9.76, 16.147], [9.93, 4.516, 21.896], [2.159, 8.003, 22.096], [7.403, 4.521, 22.102], [2.155, 4.504, 22.091], [1.022, 7.96, 18.138], [9.889, 2.764, 23.853], [5.934, 8.012, 23.495], [3.271, 2.756, 22.382], [7.957, 0.258, 14.029], [5.192, 8.434, 16.198], [3.879, 4.854, 15.857], [1.504, 3.402, 12.258], [7.807, 3.112, 14.363], [1.098, 4.513, 18.233], [3.699, 7.945, 18.182], [7.16, 7.618, 12.035], [8.401, 5.704, 11.038], [7.187, 9.882, 12.088], [5.966, 6.202, 13.2], [4.944, 6.56, 15.03], [6.343, 7.848, 18.123], [2.292, 9.827, 18.445], [0.562, 4.587, 15.866], [6.368, 4.682, 18.153], [2.347, 8.202, 10.866], [7.083, 9.916, 16.441], [0.79, 8.083, 15.982]]}, "structure_after_r2SCAN": {"cell_angstrom": [10.5, 10.5, 29.0], "elements": "Si O O O O Si O Si O O O O O O O O Si O O O O Si Si O Si Si Si Si O O O O O O O O O Si O O O Si Si O O O Si O Si Si Si Si O O Si O O O O O O O Si Si O O Si Si O Si O O Hf O O O Hf O O Hf O Hf Hf Hf O O O Hf Hf Hf O O O O O O O O O O O Hf O Hf Hf O O O Hf Hf O Hf O Hf O O O O O Hf Hf O O O O O Hf O O O O Hf Hf O Hf O O O O O O O Hf Hf O Ca Dy O Dy O O O O Dy Dy O O Dy Ca O O O Dy", "tags": "1111100110011010000000000111011101111111110010011001101101101011000000012121111111212112121212121221222211211111112122222122211122122111222212221111111111111111111", "positions_angstrom": [[2.62, 9.898, 10.918], [8.344, 3.414, 9.877], [1.478, 10.542, 10.004], [8.655, 8.911, 10.388], [2.798, 10.555, 12.39], [8.188, 0.898, 6.731], [1.486, 5.811, 5.082], [4.175, 0.746, 13.031], [10.393, 7.3, 10.556], [5.612, 6.841, 7.078], [10.018, 4.666, 8.341], [9.874, 2.342, 11.777], [9.556, 7.605, 12.83], [2.063, 1.444, 7.702], [7.973, 0.997, 10.697], [3.98, 1.221, 5.753], [5.26, 0.381, 6.324], [0.76, 6.857, 7.397], [5.217, 0.581, 7.924], [10.128, 4.132, 5.835], [8.543, 2.496, 7.057], [6.962, 6.324, 7.877], [1.515, 7.2, 5.991], [6.756, 0.891, 5.919], [4.861, 9.972, 9.032], [1.425, 6.967, 10.739], [9.126, 2.027, 10.352], [8.431, 10.037, 15.067], [9.312, 0.175, 5.756], [2.531, 4.853, 14.168], [4.024, 4.7, 11.999], [1.829, 6.2, 12.103], [3.102, 7.544, 6.205], [5.649, 4.002, 13.892], [5.314, 10.124, 13.135], [3.765, 1.433, 14.425], [6.266, 9.449, 9.681], [0.392, 2.846, 12.932], [4.001, 10.441, 10.262], [10.228, 1.611, 9.182], [6.601, 5.438, 9.212], [5.164, 3.586, 12.39], [1.259, 4.335, 5.795], [4.125, 8.691, 8.339], [1.757, 5.877, 9.556], [7.865, 5.227, 7.011], [2.407, 1.551, 6.071], [10.014, 6.832, 15.292], [8.875, 7.438, 11.312], [0.943, 5.465, 8.218], [9.067, 4.085, 7.09], [7.765, 9.163, 9.058], [6.479, 4.181, 11.555], [0.387, 9.993, 7.621], [8.851, 7.13, 14.221], [7.904, 8.451, 14.657], [1.448, 0.438, 5.376], [4.79, 2.047, 12.135], [3.993, 1.506, 18.033], [7.754, 7.709, 8.31], [9.935, 9.906, 15.609], [8.077, 10.421, 8.076], [7.519, 4.705, 10.351], [2.466, 4.814, 12.588], [0.643, 8.482, 5.438], [5.111, 9.277, 5.999], [0.287, 9.986, 5.998], [4.492, 8.036, 6.883], [2.027, 2.975, 5.338], [0.948, 0.635, 8.622], [1.867, 4.512, 7.298], [10.086, 3.898, 13.876], [8.924, 10.16, 22.161], [9.306, 5.026, 17.99], [5.043, 10.153, 23.647], [6.419, 2.964, 19.276], [10.484, 1.41, 19.494], [6.411, 10.332, 19.266], [8.918, 1.397, 18.144], [2.627, 6.65, 18.304], [9.229, 8.322, 18.057], [5.317, 8.385, 19.512], [1.089, 1.399, 23.258], [2.114, 1.455, 15.494], [7.809, 1.411, 21.878], [9.186, 6.638, 20.057], [7.876, 5.821, 14.047], [6.34, 1.406, 23.272], [7.929, 6.654, 18.466], [3.681, 6.644, 22.167], [1.101, 10.209, 19.737], [2.234, 10.146, 23.686], [6.487, 6.66, 19.896], [5.043, 6.648, 23.649], [3.976, 6.629, 19.962], [2.235, 6.644, 23.686], [1.328, 1.524, 17.736], [7.488, 6.66, 23.7], [2.238, 3.145, 23.685], [1.214, 6.671, 19.83], [5.093, 4.904, 21.684], [1.091, 8.397, 23.263], [5.089, 1.401, 21.686], [1.09, 4.896, 23.262], [2.621, 3.142, 18.305], [7.966, 3.161, 16.149], [5.046, 3.156, 23.641], [0.915, 1.718, 13.974], [8.049, 3.366, 18.083], [10.58, 8.422, 19.599], [1.191, 3.074, 19.791], [5.178, 1.412, 19.613], [2.597, 3.273, 16.239], [10.601, 4.893, 19.6], [10.336, 1.411, 21.674], [3.952, 3.227, 20.014], [10.34, 8.405, 21.679], [5.093, 8.396, 21.689], [10.293, 10.16, 23.632], [6.34, 4.906, 23.274], [8.926, 6.66, 22.167], [4.027, 4.93, 17.944], [7.811, 8.408, 21.881], [7.489, 3.157, 23.694], [7.486, 10.157, 23.691], [9.123, 10.085, 20.004], [5.344, 4.906, 19.502], [4.02, 10.099, 20.052], [2.562, 1.396, 21.87], [10.294, 6.654, 23.64], [9.174, 3.25, 19.959], [8.924, 3.16, 22.163], [3.679, 10.147, 22.168], [2.432, 6.566, 16.25], [8.045, 10.008, 18.154], [2.468, 10.044, 15.988], [10.338, 4.908, 21.678], [2.567, 8.395, 21.877], [7.811, 4.913, 21.883], [2.563, 4.896, 21.872], [1.375, 8.318, 17.955], [10.297, 3.156, 23.634], [6.342, 8.404, 23.276], [3.679, 3.148, 22.164], [8.165, 0.54, 13.826], [5.512, 8.742, 15.899], [4.067, 5.116, 15.637], [1.644, 3.509, 12.108], [7.969, 3.467, 14.165], [1.462, 4.883, 18.065], [4.061, 8.304, 17.952], [7.24, 7.782, 11.961], [8.445, 5.834, 11.004], [7.24, 10.037, 12.08], [6.039, 6.346, 12.998], [5.105, 6.85, 14.795], [6.709, 8.226, 17.9], [2.677, 10.16, 18.233], [0.737, 4.924, 15.726], [6.744, 5.061, 17.965], [2.4, 8.297, 10.834], [7.35, 10.33, 16.27], [1.018, 8.396, 15.825]]}, "notes_on_the_results": {"known_limit": "Where our DFT code holds a lanthanide's 4f shell in the core, it uses pslibrary's PAW files with an added f projector. That projector was set by agreement with VASP, so a repeat in VASP isn't wholly independent. "}, "run_times": ["melt and quench of 2 cells with the learned potential PET-MAD, 64 runs (163 atoms): 2,611 to 8,496 s each on 4 vCPUs (AMD EPYC, Intel Xeon).", "r²SCAN relaxation in our DFT code, 128 runs (163 atoms): 133 to 1,072 s each on 16 vCPUs (AMD EPYC, Intel Xeon).", "HSE06 single point in our DFT code, 4 runs (163 atoms): 507 to 1,267 s each on 16 vCPUs (AMD EPYC, Intel Xeon)."]}